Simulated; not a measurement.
{"formula": "SnSe", "space_group": "Cmcm", "property": "band gap under pressure", "method": {"name": "r²SCAN+rVV10, from cells of slightly less and more volume with the shape and atoms relaxed, at 0 K", "program": "dft", "known_error": "In our tests of r²SCAN on nine mostly stiff crystals without moments, the gap's dE/d ln V was on average 1.0 eV from the measured one and its dE/dP 7 meV per GPa, though a soft crystal's error per GPa can be many times that."}, "notes": ["Its molecules, chains or layers are only weakly bound to one another, so the modulus, and any slope per GPa, is rough.", "The slopes leave out spin–orbit coupling, which can change them.", "The remaining notes are on the crystal's structure and ground state.", "A crystal with this formula and space group has been made, but this one began from another, predicted structure, and needn't have the same arrangement of atoms."], "caution": "Some of these results are doubtful; see the notes after them.", "values": {"gap_slope_with_pressure_meV_per_GPa": -439, "gap_slope_with_log_volume_eV": 6.97, "least_direct_gap_slope_with_log_volume_eV": 1.43, "hydrostatic_bulk_modulus_GPa": 15.9}, "measured": ["Measured on SnSe (Pnma): bulk modulus 31 GPa (isothermal).", "Measured on SnSe (alpha-SnSe, GeS type, orthorhombic Pnma): bulk modulus 31.1 GPa (synchrotron powder XRD in DAC).", "Measured on SnSe (GeS-type orthorhombic (Phase I), Pnma): bulk modulus 39.8 GPa (powder, 300 K, EOS fit to synchrotron XRD P-V data)."], "structure": {"cell": {"a": 3.854, "b": 11.49, "c": 6.038}, "sites": [["Sn", "4c", 0, 0.1563, 0.25], ["Se", "4c", 0, 0.8217, 0.25]], "relaxed_in": "r²SCAN+rVV10", "starting_structure": "a calculated one from the Materials Project"}, "ground_state": {"method": "r²SCAN+rVV10", "program": "dft", "energy_above_hull_meV_per_atom": 128, "band_gap_eV": 0.39, "band_gap_with_spin_orbit_eV": 0.38, "magnetic_order": "none"}, "notes_on_the_results": {"notes": ["With 1% less and more volume (steps of 0.01 in ln V), and the shape and atoms relaxed, the pressure changes by +0.17 and −0.15 GPa, which is a bulk modulus of 15.9 GPa. Each 1% of volume changes a by 0.19%, b by 0.68% and c by 0.13%.", "The r²SCAN+rVV10 gap changes by −70 meV when squeezed and by +69 meV when stretched, so dE/d ln V is 6.97 eV and dE/dP is −439.5 meV per GPa.", "The least direct gap changes by −14 meV when squeezed and by +15 meV when stretched, so its dE/d ln V is 1.43 eV and its dE/dP is −90.4 meV per GPa.", "In this method a strain lowers the structure's energy, so it is mechanically unstable, and these results are for it with its symmetry kept.", "The remaining notes are on the crystal's structure and ground state.", "The crystal lies 128 meV per atom above another structure of this formula, one from the Materials Project in space group Pnma.", "In r²SCAN+rVV10, a gap as narrow as this crystal's is often half the real one, or less."]}, "run_times": {"this_property": ["r²SCAN+rVV10 relaxation in a fixed cell, 6 runs (4 atoms, 288 k-points): from 9 s (1 step) to 28 s (5 steps) on 4 vCPUs (Intel Xeon), summing to 1.8 min.", "r²SCAN+rVV10 single point with band energies, 3 runs (4 atoms, bands at 53 k-points): from 12 s (160 k-points) to 13 s (162 k-points) on 4 vCPUs (Intel Xeon), summing to 38 s.", "Together these used 9.8 vCPU-minutes."]}}